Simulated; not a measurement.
{"formula": "Cu2InAlTe4", "space_group": "I-4", "property": "band gap", "method": {"name": "HSE06, without phonons or spin–orbit coupling, but for the values that name the coupling", "program": "dft", "known_error": "In our tests on 80 compounds of Cu or Ag, HSE06 missed the measured gap by 0.35 eV on average, and was usually too narrow."}, "notes": ["The change that spin–orbit coupling makes to the gap is from HSE06 made self-consistent with it."], "structure": {"cell": {"a": 6.106, "c": 12.182}, "sites": [["Cu", "2a", 0, 0, 0], ["Cu", "2c", 0, 0.5, 0.25], ["In", "2b", 0, 0, 0.5], ["Al", "2d", 0, 0.5, 0.75], ["Te", "8g", 0.2286, 0.2372, 0.1304]], "relaxed_in": "r²SCAN+rVV10", "starting_structure": "a calculated one, made by putting other elements into a structure from the Materials Project or the Crystallography Open Database and relaxing it with the learned potential PET-OMat"}, "values": {"band_gap_eV": 1.55, "gap_type": "direct", "valence_top_at": "Γ", "conduction_bottom_at": "Γ", "least_direct_gap_eV": 1.55, "band_gap_with_spin_orbit_eV": 1.31, "least_direct_gap_with_spin_orbit_eV": 1.31}, "ground_state": {"method": "r²SCAN+rVV10", "program": "dft", "energy_above_hull_meV_per_atom": 3, "band_gap_eV": 0.98, "band_gap_with_spin_orbit_eV": 0.81, "magnetic_order": "none"}, "run_times": {"this_property": ["HSE06 single point with band energies (8 atoms, 75 k-points, bands at 2 k-points): 98 s on 16 vCPUs (AMD EPYC).", "HSE06 single point (8 atoms, 16 k-points): 16 s on 16 vCPUs (Intel Xeon).", "HSE06+SOC single point (8 atoms, 16 k-points): 52 s on 16 vCPUs (AMD EPYC).", "Together these used 44 vCPU-minutes."]}}